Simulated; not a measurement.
{"formula": "Am2TiO4", "space_group": "I4/mmm", "property": "Bader charges", "method": {"name": "r²SCAN+U (U = 1.4 eV on Ti), with Bader's analysis of the density", "program": "our DFT code", "known_error": "In our tests on over 100 crystals, our DFT code's and VASP's mean charges of an element differed by 0.01 e in the median, and by about 0.3 e at most, in perchlorates, where our DFT code's match a calculation with all the electrons."}, "notes": ["A Bader charge is not an oxidation state: in a salt it's usually smaller, and in an alloy it also counts how the atoms share the space.", "Our own script averages the atoms' charges, and gives any maximum of the density on a bond between two like atoms of a non-metal or metalloid to those atoms.", "Electrons between the atoms, as in an electride, count as an atom's unless the density has a maximum there.", "The values leave out spin–orbit coupling.", "The remaining notes are on the crystal's structure and ground state.", "Rough estimates, from structures that learned potentials relaxed, put some other structures of this formula higher, and DFT didn't calculate them.", "Nearly all the compounds of Am from which the hull is built are copies of like elements' compounds, so a missing competing phase is likelier than usual.", "A partly filled 5f shell has several states in r²SCAN, and a calculation can end in one that is up to 0.1 eV per atom above the lowest, with another gap and another ranking of the magnetic orders. In our tests against measurement, r²SCAN bound trivalent americium too weakly, by about 0.8 eV for each Am atom, and tetravalent by 0.4. So it can make americium divalent where it really isn't.", "The ground state's moments on americium are the spins alone, without the orbital moments that spin–orbit coupling brings. In trivalent americium, the usual kind, the orbital moment cancels the spin, so americium may really have no moment.", "r²SCAN puts the filled 5f levels of americium too high and the empty ones too low, which can close a gap, and then makes its magnetic order unreliable.", "r²SCAN+U can choose the wrong magnetic order, or give one to a crystal that really has none."], "caution": "The crystal's structure or ground state is in some doubt; see the notes after the results.", "values": {"mean_charges_e": {"Am": 1.64, "Ti": 2.21, "O": -1.37}, "mean_basin_volumes_Å3": {"Am": 19.4, "Ti": 6.9, "O": 12.1}}, "structure": {"cell": {"a": 3.906, "c": 12.349}, "sites": [["Am", "4e", 0, 0, 0.3552], ["Ti", "2a", 0, 0, 0], ["O", "4c", 0, 0.5, 0], ["O", "4e", 0, 0, 0.1636]], "relaxed_in": "r²SCAN+U (U = 1.4 eV on Ti)", "starting_structure": "a guess, made by putting other elements into another crystal's structure, with its cell estimated from like compounds, by learned potentials and a fit to DFT's volumes"}, "ground_state": {"method": "r²SCAN+U", "program": "our DFT code", "energy_above_hull_meV_per_atom": 3, "magnetic_order": "ferromagnetic", "kind_of_order_is_decided_in_this_method": false}, "notes_on_the_results": {"notes": ["The remaining notes are on the crystal's structure and ground state.", "The magnetic order is undecided, since the lowest states are too close to rank with confidence.", "The crystal comes out as a metal with its U, which suits insulators: a U favours moments, and an order of charges or orbitals that would open a gap can be missed.", "Spin–orbit coupling takes the ground state's density of states at the Fermi level from 0.23 to 0.00 per eV per atom."]}, "run_times": {"this_property": ["Our DFT code, r²SCAN+U single point with Bader charges (7 atoms, 1,024 k-points, spin-polarised): 79 s on 4 vCPUs (Intel Xeon)."]}}